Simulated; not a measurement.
{"formula": "RbZnP3O9", "space_group": "R32", "property": "relaxed structure and formation energy", "method": {"name": "r²SCAN", "program": "dft", "known_error": "On oxides and halides in our tests, it missed measured formation enthalpies by 0.07 eV per atom and volumes by 1% on average. Its competing phases and elements may have used any of our builds. Put on one zero, their energies agreed within 0.13 meV per atom in nine of ten, but about one magnetic run in fifty ended in another state."}, "notes": ["The hull is built from a list of measured and predicted phases of these elements, in the same method. Most of those were relaxed by a learned potential and then loosely by DFT, which in a few left the potential's cell as it was.", "A label such as O1 counts that element's sites, in the structure's order.", "The formation energy is relative to bcc Rb, hcp Zn, black P (measured enthalpies usually start from red P or else from white P, which lies higher) and O₂ molecules.", "The gap in r²SCAN is typically 20 to 30% too narrow, by our tests."], "caution": "Some of these results are doubtful; see the notes after them.", "values": {"formation_energy_eV_per_atom": -2.306, "energy_above_hull_meV_per_atom": 8, "cohesive_energy_eV_per_atom": 5.02, "band_gap_eV": 5.65, "gap_is_direct": false, "least_direct_gap_eV": 5.82, "density_g_per_cm3": 2.88, "volume_Å3_per_atom": 16.0, "magnetic_order": "none", "dimensions_of_bonding": 3, "is_polar": false, "nearest_neighbours_Å": {"P–O": 1.49, "Zn–O": 2.08, "Rb–O": 2.98}, "neighbours": {"Rb": "12 O (6 at 2.98 and 6 at 3.60 Å)", "Zn": "6 O at 2.08 Å [ZnO₆ octahedron]", "P": "4 O (2 at 1.49 and 2 at 1.61 Å)", "O1": "2 P at 1.61 Å (137° apart) and 2 Rb at 3.60 Å", "O2": "1 P at 1.49 Å, 1 Zn at 2.08 Å (P–O–Zn 134°) and 1 Rb at 2.98 Å"}, "shortest_distances_of_other_pairs_Å": {"Rb–Zn": 3.68, "Rb–P": 3.91}, "lowest_mixture_of_other_formulas": [{"formula": "Rb2ZnP4O12", "space_group": "Cc", "share_of_atoms": 0.679, "formation_energy_eV_per_atom": -2.344, "structure_is_by_analogy": true}, {"formula": "ZnP2O6", "space_group": "C2/c", "share_of_atoms": 0.321, "formation_energy_eV_per_atom": -2.219, "structure_is_from": "the Materials Project"}], "energy_above_that_mixture_meV_per_atom": -3}, "structure": {"cell": {"a": 10.273, "c": 7.351}, "sites": [["Rb", "3a", 0, 0, 0], ["Zn", "3b", 0, 0, 0.5], ["P", "9d", 0.4298, 0, 0], ["O", "9e", 0.3422, 0, 0.5], ["O", "18f", 0.0921, 0.9033, 0.3342]], "relaxed_in": "r²SCAN", "before_relaxation": {"source": "a calculated one from the Materials Cloud three-dimensional crystals database, as copied in the data set Massive Atomic Diversity", "space_group": "R32", "cell": {"a": 10.286, "c": 7.369}, "sites": [["Rb", "3a", 0, 0, 0], ["Zn", "3b", 0, 0, 0.5], ["P", "9d", 0.4305, 0, 0], ["O", "9e", 0.3427, 0, 0.5], ["O", "18f", 0.0903, 0.9026, 0.3335]]}}, "notes_on_the_results": {"notes": ["A learned potential took the relaxation's first steps, and DFT finished it. Its relaxation looked for no distortion of lower symmetry, except any that an order of spins or orbitals brings. A separate calculation of its harmonic phonons, in the same method, gave an imaginary mode. That may mean that the crystal would distort at 0 K. These values are for the structure as given.", "Through its 6 O, Zn shares corners with 6 P. Through its 4 O, P shares corners with 2 Zn and 2 P (P–O–P 137°). That count leaves out Rb.", "The crystal lies 8 meV per atom above another structure of this formula, one from OQMD in space group R3. That structure has a formation energy of −2.315 eV per atom and 15.5 Å³ per atom, and is listed with 14 atoms in its primitive cell. On its own mesh of k-points, that structure's gap is 5.8 eV in r²SCAN.", "No moments survive from a start with parallel spins.", "The band gap is indirect, from the zone-boundary point k = (0.5, 0.5, 0) to Γ. The least direct gap lies at Γ. Here k is in the reciprocal axes of the conventional cell."]}, "run_times": {"relaxation_and_ground_state": ["r²SCAN single point, 2 runs (14 atoms): 17 s (6×6×6 k-mesh) and 19 s (54 k-points, spin-polarised) on 4 vCPUs (AMD EPYC).", "r²SCAN relaxation (14 atoms, 54 k-points, 6 steps): 19 s on 4 vCPUs (AMD EPYC).", "r²SCAN single point with band energies, 2 runs (14 atoms, 54 k-points): 13 s (bands at 8 k-points) and 19 s (bands at 38 k-points) on 4 vCPUs (AMD EPYC).", "Together these used 5.8 vCPU-minutes."]}}